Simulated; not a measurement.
{"formula": "Sc3HfCo8", "space_group": "R3m", "property": "electric field gradients and quadrupole couplings", "method": {"name": "r²SCAN", "program": "dft", "known_error": "In our tests on 74 crystals, none a known magnet or with a U, 83 quadrupole couplings lay typically 10% from the measured ones, but small ones can be far off, and in four salts with nearly degenerate d orbitals Fe's Mössbauer splittings were mostly 1.6 to 3 times too large."}, "notes": ["The gradients are for atoms at rest. Vzz is the tensor's principal value of largest size. A coupling is the size of eQVzz/h, for the isotope's tabulated quadrupole moment Q (Stone, IAEA, INDC(NDS)-0833, 2021). A site's number counts its element's sites in the structure's order.", "Spin–orbit coupling is left out, which can move the gradients at and beside Hf. In our tests it moved some heavy elements' by next to nothing, and Bi's in Bi₂Se₃ by over half.", "The gradients are those of the magnetic state, whose order, uneven filling of the orbitals or slight distortion can give a site a gradient or an asymmetry that the structure's symmetry forbids. Where it makes a site's atoms differ, the largest is given. An NQR line leaves out the hyperfine field of that order, which would split it.", "The remaining notes are on the crystal's structure and ground state.", "r²SCAN puts the magnetic metals Cr, Fe and Co too low in energy beside many of their compounds, so one that has been made can seem unstable, most of all where that element is among its competing phases.", "r²SCAN can give a metal moments that are too large, or that the real one lacks, and can choose the wrong order."], "caution": "Some of these results are doubtful; see the notes after them.", "structure": {"cell": {"a": 4.871, "c": 23.853}, "sites": [["Sc", "3a", 0, 0, 0], ["Sc", "3a", 0, 0, 0.1244], ["Sc", "3a", 0, 0, 0.4977], ["Hf", "3a", 0, 0, 0.6233], ["Co", "3a", 0, 0, 0.3114], ["Co", "3a", 0, 0, 0.8113], ["Co", "9b", 0.1663, 0.8337, 0.8953], ["Co", "9b", 0.1672, 0.8328, 0.3941]], "relaxed_in": "r²SCAN", "starting_structure": "a calculated one from the Alexandria database"}, "values": {"sites": {"Sc1": {"Vzz_1e21_V_per_m2": 0.59, "asymmetry": 0.0, "Vzz_axis": "along c (towards a neighbouring Sc)", "isotope": "45Sc", "quadrupole_coupling_size_MHz": 3.13, "highest_NQR_line_MHz": 0.671}, "Sc2": {"Vzz_1e21_V_per_m2": -0.04, "asymmetry": 0.0, "Vzz_axis": "along c (towards a neighbouring Sc)", "isotope": "45Sc", "quadrupole_coupling_size_MHz": 0.227, "highest_NQR_line_MHz": 0.049}, "Sc3": {"Vzz_1e21_V_per_m2": -0.61, "asymmetry": 0.0, "Vzz_axis": "along c (towards a neighbouring Hf)", "isotope": "45Sc", "quadrupole_coupling_size_MHz": 3.23, "highest_NQR_line_MHz": 0.692}, "Hf": {"Vzz_1e21_V_per_m2": 0.17, "asymmetry": 0.0, "isotope": "177Hf", "quadrupole_coupling_size_MHz": 13.9, "highest_NQR_line_MHz": 2.98}, "Co1": {"Vzz_1e21_V_per_m2": -4.73, "asymmetry": 0.0, "isotope": "59Co", "quadrupole_coupling_size_MHz": 48.0, "highest_NQR_line_MHz": 10.3}, "Co2": {"Vzz_1e21_V_per_m2": -4.76, "asymmetry": 0.0, "isotope": "59Co", "quadrupole_coupling_size_MHz": 48.3, "highest_NQR_line_MHz": 10.4}, "Co3": {"Vzz_1e21_V_per_m2": -4.6, "asymmetry": 0.18, "isotope": "59Co", "quadrupole_coupling_size_MHz": 46.8, "highest_NQR_line_MHz": 9.99}, "Co4": {"Vzz_1e21_V_per_m2": -4.8, "asymmetry": 0.14, "isotope": "59Co", "quadrupole_coupling_size_MHz": 48.8, "highest_NQR_line_MHz": 10.4}}}, "ground_state": {"method": "r²SCAN", "program": "dft", "energy_above_hull_meV_per_atom": 9, "magnetic_order": "ferromagnetic"}, "notes_on_the_results": {"notes": ["At Hf, Co1, Co2, Co3 and Co4, a coarser mesh of k-points may change the gradient by up to a quarter, or by 0.04 × 10²¹ V/m² where it is small."]}, "run_times": {"this_property": ["r²SCAN single point with electric field gradients, 2 runs (12 atoms, spin-polarised): 47 s (500 k-points) and 98 s (1,323 k-points) on 16 vCPUs (AMD EPYC)."]}}